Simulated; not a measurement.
{"formula": "Zn4P6ON12", "space_group": "I-43m", "property": "shifts of the vibrations at Γ with pressure", "method": {"name": "harmonic modes at Γ, from force constants by perturbation theory in r²SCAN, in cells with 2% less and more volume, with the shape and atoms relaxed", "program": "The DFT code, with our own scripts for the modes and their slopes", "known_error": "In our tests on 14 insulators without moments, half of 62 measured slopes, all under 10 cm⁻¹ per GPa, were met within 0.4, and nine in ten within 1.1."}, "notes": ["A Grüneisen parameter is −d ln ν/d ln V, and a slope is that times the frequency over the bulk modulus, both at zero pressure and 0 K.", "In our tests, two codes' Grüneisen parameters differed by up to 0.15 for lines above 170 cm⁻¹, and mostly by up to 0.4 for those from 90 to 150, and none under 90 was compared. For a line near 90 cm⁻¹ that pressure softens fast, they were −5.9 and −4.4.", "Polar modes are taken at their transverse frequencies.", "The remaining notes are on the crystal's structure and ground state.", "The gap in r²SCAN is typically 20 to 30% too narrow, by our tests."], "values": {"highest_mode_slope_cm-1_per_GPa": 4.5, "highest_mode_gruneisen_parameter": 0.68, "least_gruneisen_parameter_of_modes_from_50_cm-1": -0.24, "modes": [{"frequency_cm-1": 147, "symmetry": "T1", "allowed_in": "neither Raman nor infrared", "gruneisen_parameter": 0.1, "slope_cm-1_per_GPa": 0.1, "kinetic_energy_and_motion": "Zn 89%"}, {"frequency_cm-1": 158, "symmetry": "T2", "allowed_in": "Raman and infrared", "gruneisen_parameter": 3.0, "slope_cm-1_per_GPa": 2.8, "kinetic_energy_and_motion": "Zn 94%"}, {"frequency_cm-1": 171, "symmetry": "E", "allowed_in": "Raman", "gruneisen_parameter": 1.2, "slope_cm-1_per_GPa": 1.2, "kinetic_energy_and_motion": "Zn 98%"}, {"frequency_cm-1": 194, "symmetry": "T2", "allowed_in": "Raman and infrared", "gruneisen_parameter": 1.17, "slope_cm-1_per_GPa": 1.4, "kinetic_energy_and_motion": "Zn 54%, N 25%, P 21%"}, {"frequency_cm-1": 222, "symmetry": "A1", "allowed_in": "Raman", "gruneisen_parameter": 2.68, "slope_cm-1_per_GPa": 3.5, "kinetic_energy_and_motion": "Zn 97%"}, {"frequency_cm-1": 257, "symmetry": "T1", "allowed_in": "neither Raman nor infrared", "gruneisen_parameter": 0.06, "slope_cm-1_per_GPa": 0.1, "kinetic_energy_and_motion": "N 58%, P 36%"}, {"frequency_cm-1": 287, "symmetry": "A2", "allowed_in": "neither Raman nor infrared", "gruneisen_parameter": -0.24, "slope_cm-1_per_GPa": -0.4, "kinetic_energy_and_motion": "P 76%, N 24%"}, {"frequency_cm-1": 297, "symmetry": "T2", "allowed_in": "Raman and infrared", "gruneisen_parameter": 0.48, "slope_cm-1_per_GPa": 0.8, "kinetic_energy_and_motion": "N 84%"}, {"frequency_cm-1": 372, "symmetry": "T1", "allowed_in": "neither Raman nor infrared", "gruneisen_parameter": 0.32, "slope_cm-1_per_GPa": 0.7, "kinetic_energy_and_motion": "N 57%, P 40%"}, {"frequency_cm-1": 381, "symmetry": "T2", "allowed_in": "Raman and infrared", "gruneisen_parameter": 3.28, "slope_cm-1_per_GPa": 7.4, "kinetic_energy_and_motion": "O 94%"}, {"frequency_cm-1": 402, "symmetry": "E", "allowed_in": "Raman", "gruneisen_parameter": 0.45, "slope_cm-1_per_GPa": 1.1, "kinetic_energy_and_motion": "N 77%, P 22%"}, {"frequency_cm-1": 437, "symmetry": "A1", "allowed_in": "Raman", "gruneisen_parameter": 0.41, "slope_cm-1_per_GPa": 1.1, "kinetic_energy_and_motion": "N 98%"}, {"frequency_cm-1": 445, "symmetry": "T2", "allowed_in": "Raman and infrared", "gruneisen_parameter": 0.4, "slope_cm-1_per_GPa": 1.1, "kinetic_energy_and_motion": "N 87%"}, {"frequency_cm-1": 502, "symmetry": "T1", "allowed_in": "neither Raman nor infrared", "gruneisen_parameter": 0.23, "slope_cm-1_per_GPa": 0.7, "kinetic_energy_and_motion": "P 61%, N 37%"}, {"frequency_cm-1": 570, "symmetry": "T2", "allowed_in": "Raman and infrared", "gruneisen_parameter": 0.65, "slope_cm-1_per_GPa": 2.2, "kinetic_energy_and_motion": "P 53%, N 46%"}, {"frequency_cm-1": 582, "symmetry": "T2", "allowed_in": "Raman and infrared", "gruneisen_parameter": 0.62, "slope_cm-1_per_GPa": 2.1, "kinetic_energy_and_motion": "P 55%, N 43%"}, {"frequency_cm-1": 661, "symmetry": "E", "allowed_in": "Raman", "gruneisen_parameter": 0.29, "slope_cm-1_per_GPa": 1.1, "kinetic_energy_and_motion": "N 55%, P 44%"}, {"frequency_cm-1": 758, "symmetry": "T1", "allowed_in": "neither Raman nor infrared", "gruneisen_parameter": 1.18, "slope_cm-1_per_GPa": 5.3, "kinetic_energy_and_motion": "N 76%, P 24%; stretches P–N"}, {"frequency_cm-1": 760, "symmetry": "A1", "allowed_in": "Raman", "gruneisen_parameter": 1.28, "slope_cm-1_per_GPa": 5.8, "kinetic_energy_and_motion": "N 99%"}, {"frequency_cm-1": 798, "symmetry": "E", "allowed_in": "Raman", "gruneisen_parameter": 1.34, "slope_cm-1_per_GPa": 6.3, "kinetic_energy_and_motion": "N 79%, P 21%; stretches P–N"}, {"frequency_cm-1": 878, "symmetry": "T2", "allowed_in": "Raman and infrared", "gruneisen_parameter": 1.01, "slope_cm-1_per_GPa": 5.2, "kinetic_energy_and_motion": "P 55%, N 45%; stretches P–N"}, {"frequency_cm-1": 934, "symmetry": "T2", "allowed_in": "Raman and infrared", "gruneisen_parameter": 1.01, "slope_cm-1_per_GPa": 5.6, "kinetic_energy_and_motion": "N 58%, P 42%; stretches P–N"}, {"frequency_cm-1": 974, "symmetry": "A2", "allowed_in": "neither Raman nor infrared", "gruneisen_parameter": 0.85, "slope_cm-1_per_GPa": 4.9, "kinetic_energy_and_motion": "N 76%, P 24%; stretches P–N"}, {"frequency_cm-1": 1028, "symmetry": "T1", "allowed_in": "neither Raman nor infrared", "gruneisen_parameter": 0.85, "slope_cm-1_per_GPa": 5.2, "kinetic_energy_and_motion": "N 82%, P 18%; stretches P–N"}, {"frequency_cm-1": 1028, "symmetry": "T2", "allowed_in": "Raman and infrared", "gruneisen_parameter": 0.87, "slope_cm-1_per_GPa": 5.3, "kinetic_energy_and_motion": "N 83%, P 17%; stretches P–N"}, {"frequency_cm-1": 1103, "symmetry": "E", "allowed_in": "Raman", "gruneisen_parameter": 0.66, "slope_cm-1_per_GPa": 4.3, "kinetic_energy_and_motion": "N 88%; stretches P–N"}, {"frequency_cm-1": 1125, "symmetry": "T1", "allowed_in": "neither Raman nor infrared", "gruneisen_parameter": 0.68, "slope_cm-1_per_GPa": 4.5, "kinetic_energy_and_motion": "N 84%, P 16%; stretches P–N"}], "bulk_modulus_GPa": 169}, "structure": {"cell": {"a": 8.023}, "sites": [["Zn", "8c", 0.1483, 0.1483, 0.1483], ["P", "12d", 0.25, 0.5, 0], ["O", "2a", 0, 0, 0], ["N", "24g", 0.1374, 0.1374, 0.4015]], "relaxed_in": "r²SCAN", "starting_structure": "a calculated one from the Materials Project"}, "ground_state": {"method": "r²SCAN", "program": "dft", "energy_above_hull_meV_per_atom": 0, "magnetic_order": "none"}, "notes_on_the_results": {"notes": ["A separate calculation of its harmonic spectrum, by frozen waves, found no imaginary mode at its own wavevectors."]}, "run_times": {"this_property": ["r²SCAN relaxation in a fixed cell, 3 runs (23 atoms, 6×6×6 k-mesh): from 9 s (1 step) to 16 s (5 steps) on 16 vCPUs (AMD EPYC), summing to 38 s.", "r²SCAN DFPT Γ-point phonons with their ground state, 3 runs (23 atoms, 32 k-points): 22 s each on 16 vCPUs (AMD EPYC), summing to 66 s.", "Together these used 28 vCPU-minutes."]}}